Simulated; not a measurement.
{"formula": "Zr2Ir2In", "space_group": "P4/mbm", "property": "orbital make-up of the electronic states", "method": {"name": "r²SCAN, with Löwdin's projections of the states", "program": "our DFT code", "known_error": "In our tests on 61 crystals, our DFT code and VASP agreed within 0.05 eV on a centre and 1 point on a share nine times in ten, but another choice of orbitals often changes a share by 10 to 60% of itself, and typically moves a centre by 0.1 eV, or by 0.3 for an early metal's d and 0.7 for a metal's p."}, "notes": ["Our DFT code projects the states on free atoms' orbitals, made orthogonal by Löwdin's method, and our own script averages over energy, so counts and shares are approximate.", "A shell's centre is the mean energy of the middle 80% of its filled states, over all its element's atoms, and its marks are the means around their 10% and 90% points. Its count includes its share of the bonds, so a formally empty shell has one too.", "Energies are from the Fermi level, and states are counted down to −12 eV, or −17 for Zr 4d, In 5s and In 5p. A shell may have gaps between its marks, so its centre is a mean and needn't be a level. Weight in a distant band can pull a mark far out, and the centre too.", "Densities of states are of both spins, and are converged to about 5%, except beside narrow peaks and in dips. Those at the Fermi level are averaged over about 0.1 eV, so beside a steep edge they take in its tail.", "The rest of the states lies in shells that aren't named, such as most elements' outer s, or in no orbital, as between the atoms. Most metals' empty p shells aren't projected on, so their neighbours' counts and shares take in part of that weight.", "These states are calculated without spin–orbit coupling, which would split In 5p and Ir 5d."], "structure": {"cell": {"a": 7.703, "c": 3.196}, "sites": [["Zr", "4g", 0.1638, 0.6638, 0], ["Ir", "4h", 0.3672, 0.8672, 0.5], ["In", "2b", 0, 0, 0.5]], "relaxed_in": "r²SCAN", "starting_structure": "a calculated one from the Open Quantum Materials Database"}, "values": {"filled_shells": {"Zr 4d": {"electrons_per_atom": 3.0, "centre_eV": -2.74, "lower_mark_eV": -5.1, "upper_mark_eV": -0.4}, "Ir 5d": {"electrons_per_atom": 8.0, "centre_eV": -2.86, "lower_mark_eV": -4.5, "upper_mark_eV": -1.3}, "In 5s": {"electrons_per_atom": 1.2, "centre_eV": -6.09, "lower_mark_eV": -8.0, "upper_mark_eV": -1.7}, "In 5p": {"electrons_per_atom": 2.3, "centre_eV": -3.04, "lower_mark_eV": -6.1, "upper_mark_eV": -0.4}}, "states_at_the_fermi_level_per_eV_per_atom": 0.51, "mean_states_per_eV_per_atom_in_ranges_from_the_fermi_level": {"−1.5 to 0 eV": 0.63, "−0.3 to 0 eV": 0.54, "0 to 0.3 eV": 0.53, "0 to 1.5 eV": 0.47}, "shares_at_the_fermi_level_percent": {"Zr 4d": 46, "Ir 5d": 23, "In 5p": 16, "In 5s": 1, "the rest": 14}, "states_at_the_fermi_level_per_eV_per_atom_of_its_element": {"Zr 4d": 0.59, "Ir 5d": 0.29, "In 5s": 0.038, "In 5p": 0.4}}, "ground_state": {"method": "r²SCAN", "program": "our DFT code", "energy_above_hull_meV_per_atom": 13, "magnetic_order": "none"}, "notes_on_the_results": {"notes": ["Within 1.5 eV of the Fermi level the density of states, per eV and atom and averaged over about 0.1 eV, is highest (1.12) at the lower end of that range. Within 1.5 eV of the Fermi level it is lowest (0.18) at +0.45 eV."]}, "run_times": {"this_property": ["Our DFT code, r²SCAN single point with density of states (10 atoms, 275 k-points, 1,701-point k-mesh for the density of states): 19 s on 16 vCPUs (AMD EPYC)."]}}